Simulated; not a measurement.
{"formula": "NbIr", "space_group": "P4/mmm", "property": "the elastic constants, and the bulk, shear and Young's moduli", "method": {"name": "small strains, starting from the crystal as relaxed in RPBE", "program": "our DFT code", "run_in": "RPBE", "as_run": ["Our DFT code strained the relaxed crystal, in RPBE."], "in_general": "The cell is strained slightly along each independent direction, its atoms are relaxed, and the elastic constants are read from the stresses, in the ground state's own method and magnetic order. The moduli are Hill's means for a dense polycrystal at 0 K. They say how a perfect crystal gives at first, and nothing of when it yields or breaks. Our DFT code, VASP or ABINIT gives the forces and stresses, and our own scripts fit the constants to them. Outside our DFT code they also relax the atoms, and they correct VASP's stress for its cutoff."}, "notes": ["Our DFT code strained the relaxed crystal, in RPBE."], "structure": {"cell": {"a": 2.886, "c": 3.907}, "sites": [["Nb", "1a", 0, 0, 0], ["Ir", "1d", 0.5, 0.5, 0.5]], "relaxed_in": "RPBE", "starting_structure": "a measured one from the Crystallography Open Database"}, "values": {"bulk_modulus_in_GPa": 249, "shear_modulus_in_GPa": 103, "Young's_modulus_in_GPa": 271}, "notes_on_the_results": {"notes": ["Elastic constants in GPa (atoms relaxed under strains of about 2%, x along a and y in the plane of a and b): C₁₁ = 414, C₁₂ = 133, C₁₃ = 181, C₃₃ = 423, C₄₄ = 127, C₆₆ = 47.5.", "A polycrystal, by Hill's mean: bulk modulus 249 GPa, shear modulus 103 GPa, Young's modulus 271 GPa, Poisson's ratio 0.32."]}, "run_times": {"this_calculation": ["Our DFT code, RPBE relaxation in a fixed cell for the elastic constants, 4 runs (2 atoms, 16,464 k-points, 1 step): 4 to 7 s each on 16 vCPUs (AMD EPYC), summing to 21 s."]}}